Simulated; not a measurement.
{"formula": "Co2V2O7", "space_group": "P2_1/c", "property": "vacancy", "of": {"defect": "Co vacancy", "site": ["Co", "4e", 0.3058, 0.1118, 0.1798], "charge": 0}, "method": {"name": "r²SCAN+U (U = 2.3 eV on Co and 1 eV on V) supercell, relaxed in a fixed cell", "program": "dft", "known_error": ""}, "notes": ["It is in an antiferromagnetic supercell of 88 atoms that repeats every 10.5 Å.", "With a U, the energy of elemental Co has a shift that is fitted to measured formation enthalpies.", "In the compound the chemical potential of Co is at most its element's, and wherever it is lower, the vacancy costs less by as much.", "Only the neutral defect was calculated, though in a crystal with a gap a charged one may cost less.", "An element's sites are numbered in the order in which the structure lists them.", "The remaining notes are on the crystal's structure and ground state.", "In our tests on oxides, the gap in r²SCAN with a U missed measured ones by 0.5 eV on average, and was about as often too wide as too narrow.", "r²SCAN+U can choose the wrong magnetic order, or give one to a crystal that really has none."], "values": {"formation_energy_with_its_atom_put_in_its_element_eV": 4.34, "element_as": "Co's fitted energy", "change_of_net_moment_muB": 3.0}, "structure": {"cell": {"a": 6.61, "b": 8.365, "c": 9.477, "beta": 100.61}, "sites": [["Co", "4e", 0.1462, 0.1215, 0.4636], ["Co", "4e", 0.3058, 0.1118, 0.1798], ["V", "4e", 0.194, 0.0195, 0.8136], ["V", "4e", 0.3612, 0.7418, 0.031], ["O", "4e", 0.0281, 0.0798, 0.2471], ["O", "4e", 0.1484, 0.6224, 0.9943], ["O", "4e", 0.1727, 0.1305, 0.9596], ["O", "4e", 0.2521, 0.1418, 0.6834], ["O", "4e", 0.3235, 0.6258, 0.6515], ["O", "4e", 0.3922, 0.6305, 0.3769], ["O", "4e", 0.4291, 0.1287, 0.3972]], "relaxed_in": "r²SCAN+U (U = 2.3 eV on Co and 1 eV on V)", "starting_structure": "a measured one from the Crystallography Open Database"}, "ground_state": {"method": "r²SCAN+U", "program": "dft", "energy_above_hull_meV_per_atom": 0, "magnetic_order": "antiferromagnetic"}, "notes_on_the_results": {"notes": ["Of the sites that DFT relaxed, the cheapest is Co2.", "Relaxing moves the nearest atoms: 6 O by 0.10 to 0.30 Å outwards.", "The crystal's gap in r²SCAN+U is 2.57 eV, and the vacancy leaves 4.0 empty states in it, about 1.1 eV above the valence band, and 2.0 empty states in it, about 1.8 eV above the valence band.", "If Co's charge in the crystal is +2, as was assumed, its vacancy leaves two holes. A U can hold them on single atoms, so relaxations were started with them on chosen atoms, and with none chosen. In the lowest, they go mainly to 2 Co at 3.1 Å from the empty site. The moment within those atoms' spheres is 2.9 to 3.0 μB, against 2.6 in the crystal. Of the three starts, two ended in that state. The start on 1 Co at 3.1 Å and 1 Co at 5.1 Å ended with them on 1 Co at 3.1 Å and 1 Co at 5.1 Å, 0.06 eV higher, and with a net moment of 5.0 μB in the cell against the lowest's 3.0. No start put a lone hole on a single anion. Other placements may be lower.", "A learned potential (PET-OMat) gave DFT its first guesses. It also pushed the atoms around this vacancy to look for other minima, and the lowest that it reached in that way led DFT to the same energy as another starting structure. Two further starting structures for DFT, on one of the sites, had a new bond between two of the vacancy's anions. Those gave no clearly lower form. Also relaxed: Co1, 0.01 eV higher (its largest move is O's 0.20 Å); Co2 from a starting structure with bonded anions, 3.19 eV higher (its largest move is O's 0.77 Å and its shortest new contact is O–O at 1.46 Å)."]}, "run_times": {"this_property": ["The learned potential PET-OMat, relaxations of a supercell with a vacancy (87 atoms, 2 defect positions): 2.6 min on 16 vCPUs (Intel Xeon).", "r²SCAN+U relaxation in a fixed cell, 15 runs (9 k-points, spin-polarised): from 3.2 min (88 atoms, 5 steps) to 34 min (87 atoms, 22 steps) on 16 vCPUs (Intel Xeon), summing to 2.6 h.", "r²SCAN+U single point, 4 runs (spin-polarised): from 37 s (44 atoms, 18 k-points) to 71 s (87 atoms, 16 k-points) on 16 vCPUs, summing to 3.8 min.", "r²SCAN+U relaxation in a fixed cell, unfinished (87 atoms, 9 k-points, spin-polarised): 5.0 h on 16 vCPUs (Intel Xeon).", "Together these used 124 vCPU-hours.", "Its runs, timed or not, include those on the perfect crystal, but not any shared ones behind its element's energy."]}}